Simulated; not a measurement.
{"defect": "a dangling bond on Si, backed by two O and one Si", "passivant": "CH₃", "place": "0.9 Å into the amorphous SiO₂ from interface 1, Si(001) under SiO₂", "stack": "SiO₂ on Si(001) (model 2)", "series": ["one dangling bond's passivants (at H134, a dangling bond on Si, backed by two O and one Si) in a stack of SiO₂ on Si(001) (model 2), by the passivant", "CH₃ on the dangling bonds in a stack of SiO₂ on Si(001) (model 2)"], "model": "The clean cell has 257 atoms and is 12.2 × 12.2 Å in the plane. It repeats 18 Å of Si and 12 Å of amorphous SiO₂, with no vacuum. In the plane the Si has r²SCAN's lattice constant (a = 5.444 Å). The film is one small, fully bonded network of about 2.2 g/cm³, which stands in for the glass. The channel's atoms with one, two and three bonds to O number 5, 4 and 3 at interface 1, and 3, 4 and 5 at interface 2. The cell is one of 48 networks that were annealed by switching bonds under a model of springs, with six H atoms on chosen sorts of site. The learned potential PET-MAD relaxed the lowest, and r²SCAN chose among eight for a low energy, a clean gap, a small field in the channel and a usual density. The cell was aged until 47 anneals and pushes with PET-MAD proposed nothing that r²SCAN put 0.01 eV lower. r²SCAN then relaxed its atoms and its period. A real interface has many local structures, and this is only one.", "method": "Plane-wave PAW DFT in our DFT code, with waves that fade out about a cutoff of 510 eV and end at 561, the one k-point (¼, ¼, ¼) and 0.01 eV of Gaussian smearing. The meta-GGA r²SCAN and the screened hybrid HSE06 each relaxed all the atoms, at a fixed lattice. The learned potential PET-MAD, which knows no charge, relaxed 11 starts of the bare defect and 70 with the passivant, and proposed their forms. Rough neutral single points, and then the relaxed states' orbitals, suggested which charges could be stable with the Fermi level between about -1.6 and 2.7 eV on HSE06's scale below. No charge past ±4 was tried, nor past ±2 in a cell that differs from the clean one only by an O atom or an added H. r²SCAN relaxed the likeliest forms, and any that were built by rule, with the charge +1, 0 or −1 when bare and 0 with the passivant. In each charge that the passivated one held, it also relaxed any new form among the lowest two that another learned potential found from those forms and 32 or more distortions. For the passivated defect that search had two rounds, whose starts and forms are counted together, repeats included. The second had more and other distortions, and handed up to twice as many forms to r²SCAN. HSE06 relaxed the lowest of them, and further starts. Each charge's lowest state was then solved again with a free spin and a search for lower electronic states. A charge counts only if it stays at the defect, and its periodic images are removed by this study's own solution of Komsa and Pasquarello's model for layered dielectrics. The single points are only of the charges that HSE06 holds. So small a cell can't show a shallow level. A layer's band edges are calculated apart, in the same functional on a k-mesh, and lined up by the potential at its inner atoms. They are the bulk material's, and lack a thin layer's confinement, though a monolayer's are those of the lone sheet. A crystal's have r²SCAN's shift from spin–orbit coupling, which nothing else has, and a glass's lie in the tails of its bands. No energy has vibrations or temperature.", "known_errors": "Against 10 measured activation energies of H₂'s reaction with dangling bonds and of the H's loss, with zero-point terms, HSE06 was 0.35 eV off on average (16% of their size). That missed our marks, but beat predicting no change between like cases. The others' mean misses were: HISS 0.36 eV (17%), r²SCAN 0.39 eV (18%). At the Si and Ge of a channel, its barriers counted from H₂ in the gas were on average 0.33 eV too low (21%), and its energies to free an H atom 0.48 eV too high (18%). Some of the measured barriers count from H₂ dissolved in the oxide, which could move that first error by 0.1 eV (6%) either way. Those are all in Si, SiGe, SiC or SiO₂, and no other material's, passivant's or step's energy was checked. r²SCAN's anharmonic X–H stretches were on average 2.6% from 12 measured ones, some of them on free surfaces. That failed our check, as it did no better between like cases than predicting no change. Against 10 measured levels of dangling bonds at Si and SiC under SiO₂, HSE06 was 0.58 eV off on average (28% of the gap). That failed our check, as it did no better between like cases than predicting no change. On Si its +1/0 levels were on average 0.31 eV too low (28%), and its 0/−1 levels 0.13 eV too high (12%). On SiC those of a C adatom over a second-layer C, which may not be the measured centre, were 2.01 eV too high (62%). Against 46 measured levels of main-group defects in bulk crystals, placed in the middle of such stacks' channels, HSE06 gave a value for 43, and was 0.13 eV off on average (7% of the gap). That missed our marks, but beat predicting no change between like cases. Against 24 measured levels of transition metals placed likewise, HSE06 was 0.18 eV off on average (13% of the gap). That passed our check. Against 9 measured levels in insulators, which are less surely assigned, HSE06 gave a value for 7, and was 0.54 eV off on average (8% of the insulator's calculated gap), mostly too low. That missed our marks, but beat predicting no change between like cases. Against 36 measured valence offsets at insulators, HSE06 was 0.73 eV off on average (36% of their size), mostly too low. That missed our marks, but beat predicting no change between like cases. HSE06's isotropic hyperfine couplings were a median of 22% from 9 measured ones. That missed our marks, but beat predicting no change between like cases. This stack's HSE06 barrier for holes from Si into amorphous SiO₂, as a mean over its interfaces, is 0.73 eV (16%) under the median of 4 laboratories' measurements. This stack's HSE06 barrier for electrons from the valence edge of Si into amorphous SiO₂, as a mean over its interfaces, is 0.51 eV (12%) under the median of 2 laboratories' measurements. A 4×4 k-mesh moved r²SCAN's formation energies of seven defects by up to 0.03 eV (about 1%) in a stack on Si that is 12 Å wide, and a Si vacancy's by 0.18 eV (about 5%) in one of 11 Å. The search for forms had one round unless the method says two, and it can miss a lower one, above all in a glass. After one round, a harder search put some charge over 0.1 eV lower in r²SCAN in 18 of 70 random defects, by 0.55 eV on average (19% of those formation energies) and up to 1.3. After two, a third round did so in 8 of 50 others, by 0.47 eV on average (23% of those formation energies) and up to 1.0. A state with fewer than two unpaired electrons had our DFT code's light search for lower electronic states, and its standard one lowered none of 180 such states. In 139 defects, VASP's r²SCAN levels on the same structures differed by 0.02 eV on average (0.8% of the first layer's HSE06 gap). In 73 cases drawn at random, a wider search from another seed found a passivated form over 0.1 eV lower in r²SCAN for 21, by up to 3.44 eV (74% of its binding energy). In 69 cases, VASP's r²SCAN binding energy on the same structures differed by 0.03 eV on average (0.5%).", "notes": ["The stack was built round an H atom at this site, so a larger passivant may have less room than one that was there as the insulator grew.", "In each charge the search preferred forms in which the passivant stays as a cap on that atom. One with other bonds can be lower.", "Where a charge has rebonded, that goes into its binding and reaction energies too.", "Bare: In HSE06's charge +1 every held start rebonded, so that the defect left the site at which it was made, or spread into the glass. A level to a charge that stayed includes that rearrangement, which needn't be undone when the carrier returns.", "Bare: In r²SCAN charge 0 lies 1.61 eV lower, by its relaxation alone, once the defect has moved to a site nearby, which isn't counted here.", "Bare: In r²SCAN charge −1 lies 1.92 eV lower, by its relaxation alone, once the defect has moved to a site nearby, which isn't counted here.", "Bare: The defect may have further levels in its own layer's wider gap, since a charge whose orbital lies in the bands of Si can't be kept on it here.", "Bare: At a level outside the gap of Si, one of the two charges would in time give its carrier to those bands. It stays at the defect here, since this thin cell's gap is wider or its own atoms hold it.", "With the passivant: No other charge was run, as no form had an orbital at the defect that could take one in that range. This cell can't show a shallow level.", "With the passivant: The defect may have further levels in its own layer's wider gap, since a charge whose orbital lies in the bands of Si can't be kept on it here.", "With the passivant: In charge 0 it lies 2.6 Å into the amorphous SiO₂ from interface 1, Si(001) under SiO₂."], "conventions": "Edges, levels and orbitals count from each functional's own valence edge of Si, where that layer comes nearest to the bare defect. A built-in field makes that edge vary with depth, which moves any energy that changes the charge. A binding energy is what it takes to remove the passivant, and a reaction energy is negative where passivation gives energy off. A solid element has its r²SCAN structure, a dense k-mesh, and no spin unless it's Cr, Mn, Fe, Co or Ni. An energy at an edge or at mid-gap has the Fermi level there in Si, and each defect in its lowest held charge. Atoms keep their numbers in the clean stack, added ones follow those, and z runs across the layers. Each near atom is at its periodic image nearest the defect, so a bond may cross the cell's edge. An IAO charge is an atom's charge in our DFT code's intrinsic atomic orbitals.", "band_edges_eV": {"HSE06": {"Si": {"valence": 0.0, "conduction": 1.13}, "amorphous SiO₂": {"valence": -3.77, "conduction": 3.71}}, "HISS": {"Si": {"valence": 0.0, "conduction": 1.41}, "amorphous SiO₂": {"valence": -4.25, "conduction": 4.29}}, "TASK": {"Si": {"valence": 0.0, "conduction": 1.0}, "amorphous SiO₂": {"valence": -3.49, "conduction": 5.01}}, "r²SCAN": {"Si": {"valence": 0.0, "conduction": 0.76}, "amorphous SiO₂": {"valence": -3.16, "conduction": 3.2}}, "G₀W₀ from HSE06, in the bulk crystal, on HSE06's scale, with no like correction to the defect's levels": {"known_error": "G₀W₀'s edges aren't shown to be better than the hybrids'. It has no vertex terms or vibrations, its gap of Si is 1.41 eV, or 26% over the 1.12 measured at room temperature, and a start from r²SCAN made seven crystals' gaps 6 to 15% narrower.", "Si": {"valence": -0.55, "conduction": 0.86}}}, "binding_energy_eV": {"against a free CH₃ radical": {"with both in charge 0": {"HSE06": 3.43, "HISS": 3.47, "r²SCAN": 3.43}, "at the valence edge": {"HSE06": 1.68, "HISS": 1.51, "r²SCAN": 1.9}, "at mid-gap": {"HSE06": 2.24, "HISS": 2.21, "r²SCAN": 2.28}, "at the conduction edge": {"HSE06": 2.8, "HISS": 2.91, "r²SCAN": 2.66}}}, "reaction_energy_at_mid-gap_eV": {"exchanging atoms with graphite and H₂ molecules": {"HSE06": -1.13, "HISS": -1.22, "r²SCAN": -1.18}, "from CH₄, giving off 1/2 H₂": {"HSE06": 0.24, "HISS": 0.24, "r²SCAN": 0.06}}, "effect on the gap of Si": {"bare, it has the charge +1 across the gap, as a fixed charge or an ionised donor; with the passivant, it is neutral across the gap": ["HSE06", "HISS", "r²SCAN"]}, "lowest_held_charges_as_the_Fermi_level_rises_through_that_gap": {"bare": {"HSE06": ["+1"], "HISS": ["+1"], "TASK": ["+1"], "r²SCAN": ["+1"]}, "passivated": {"HSE06": ["0"], "HISS": ["0"], "r²SCAN": ["0"]}}, "charge_transition_levels_eV": {"bare": {"+1/0, which are never the lowest together in HSE06": {"HSE06": 1.75, "HISS": 1.96, "TASK": 1.69, "r²SCAN": 1.53}, "+1/−1": {"HSE06": 1.53, "HISS": 1.82, "TASK": 1.45, "r²SCAN": 1.29}, "0/−1, which are never the lowest together in HSE06": {"HSE06": 1.31, "HISS": 1.68, "TASK": 1.21, "r²SCAN": 1.05}}, "passivated": "No deep level was found."}, "agreement_of_the_functionals": {"spread_of_the_binding_energy_at_mid-gap": "0.07 eV, or 3% of HSE06's binding energy", "all_give_the_reaction_with_the_elements_one_sign": true, "all_give_one_effect_on_the_gap": true}, "bare_at_mid-gap_in_HSE06": [{"charge": "+1", "net_spin_moment_mu_B": 0, "atoms": [{"atom": "Si133", "bonds_angstrom": {"O234": 1.628, "O215": 1.642, "O256": 1.655, "Si126": 2.421}, "bond_angles_degrees": [105.8, 108.0, 109.0, 109.1, 112.2, 112.7], "iao_charge": 1.48, "iao_charge_in_the_clean_stack": 1.17}, {"atom": "Si120", "bonds_angstrom": {"Si109": 2.289, "Si107": 2.32, "Si5": 2.333}, "bond_angles_degrees": [105.5, 121.0, 124.6], "iao_charge": 0.16, "iao_charge_in_the_clean_stack": 0.48}, {"atom": "O256", "bonds_angstrom": {"Si133": 1.655, "Si115": 1.688}, "bond_angles_degrees": [136.8], "iao_charge": -0.89, "iao_charge_in_the_clean_stack": -0.87}], "new_bonds_angstrom": {"Si133–O256": 1.66}, "broken_bonds_angstrom": {"Si120–O256": 3.2}, "largest_move_of_a_host_atom_angstrom": {"within 5 Å": 1.17, "beyond": 0.24}, "localised_orbitals": [{"eV": 0.29, "spin": "both", "filling": 0.0, "share_on_the_near_atoms": 0.5, "largest_shares": {"Si120": 0.41}}], "included_correction_for_periodic_images_eV": 0.01}], "passivated_in_HSE06": [{"charge": "0", "net_spin_moment_mu_B": 0, "atoms": [{"atom": "C258", "bonds_angstrom": {"H259": 1.086, "H260": 1.088, "H261": 1.094, "Si133": 1.863}, "bond_angles_degrees": [104.9, 107.6, 107.8, 108.4, 112.7, 115.1], "iao_charge": -0.84}, {"atom": "H259", "bonds_angstrom": {"C258": 1.086}, "iao_charge": 0.19}, {"atom": "H260", "bonds_angstrom": {"C258": 1.088}, "iao_charge": 0.19}, {"atom": "H261", "bonds_angstrom": {"C258": 1.094}, "iao_charge": 0.2}, {"atom": "Si133", "bonds_angstrom": {"O234": 1.646, "O215": 1.654, "C258": 1.863, "Si126": 2.491}, "bond_angles_degrees": [103.9, 104.0, 110.3, 110.8, 112.1, 115.2], "iao_charge": 1.32, "iao_charge_in_the_clean_stack": 1.17}], "new_bonds_angstrom": {"Si133–C258": 1.86, "C258–H259": 1.09, "C258–H260": 1.09, "C258–H261": 1.09}, "largest_move_of_a_host_atom_angstrom": {"within 5 Å": 0.13, "beyond": 0.06}, "included_correction_for_periodic_images_eV": 0.0, "near_atoms_angstrom": {"C258": [-0.02, 0.08, 0.12], "H261": [0.13, -0.78, 0.79], "H259": [0.78, 0.79, 0.31], "H260": [-0.96, 0.55, 0.38], "Si133": [0.06, -0.64, -1.6], "O234": [-1.0, -1.9, -1.55], "O215": [1.61, -1.2, -1.73], "O244": [-0.27, 2.79, -0.8], "Si9": [-1.89, -2.66, -0.42], "O246": [-0.99, -3.05, 0.88], "Si153": [3.0, -0.37, -1.55], "O211": [2.63, 1.15, -1.87], "Si146": [-1.29, 2.63, -2.04], "Si126": [-0.52, 0.94, -3.44], "O243": [-3.19, -1.75, -0.07], "O225": [3.71, -0.38, -0.11], "Si140": [0.82, 3.7, -0.05], "H141": [0.65, 3.59, 1.4], "O220": [-2.77, 2.38, -1.43], "O200": [2.33, 3.25, -0.42], "O197": [-2.76, 2.68, 1.19], "O203": [-0.96, -0.14, 3.93], "O233": [-4.05, 0.72, 0.13], "Si162": [-3.65, 2.26, -0.08], "Si2": [0.07, -4.23, 1.25]}}], "hydrogen's_vibrations_in_r²SCAN": {"charge": "0", "stretches_with_only_that_bond's_atoms_moving_per_cm": [{"bond": "C258–H261", "length_angstrom": 1.094, "with_H": {"harmonic": 3060, "anharmonic_fundamental": 2946}, "with_D": {"harmonic": 2247, "anharmonic_fundamental": 2185}}]}, "run_times": ["r²SCAN relaxation in our DFT code, 9 runs (256 to 257 atoms): 65 to 170 s each on 16 vCPUs (AMD EPYC).", "search of the defect's forms with the learned potential PET-MAD, 3 runs (256 to 260 atoms): 336 to 743 s each on 16 vCPUs (AMD EPYC, Intel Xeon).", "r²SCAN single point with a search for lower states in our DFT code, 4 runs (256 to 257 atoms): 113 to 255 s each on 16 vCPUs (AMD EPYC).", "r²SCAN rough single points on the proposed forms in our DFT code, 6 runs (256 to 260 atoms): 18 to 161 s each on 16 vCPUs (AMD EPYC, AMD EPYC 9755, Intel Xeon 6975P-C).", "r²SCAN relaxation in our DFT code (256 atoms): 20 s on one H200.", "HSE06 relaxation in our DFT code, 4 runs (256 to 257 atoms): 17 to 28 s each on one H200.", "HSE06 single point with a search for lower states in our DFT code, 3 runs (256 to 257 atoms): 31 to 37 s each on one H200.", "HSE06 single point with a search for lower states in our DFT code, 2 runs (256 to 260 atoms): 35 to 52 s each on one H100.", "HISS single point with a search for lower states in our DFT code, 2 runs (256 to 260 atoms): 50 to 71 s each on one H100.", "HISS single point with a search for lower states in our DFT code, 3 runs (256 to 257 atoms): 46 to 67 s each on one H200.", "TASK single point with a search for lower states in our DFT code, 4 runs (256 to 257 atoms): 122 to 213 s each on 16 vCPUs (AMD EPYC).", "r²SCAN relaxation in our DFT code, 7 runs (260 atoms): 11 to 14 s each on one H100.", "relaxations with a learned potential, and not DFT, 2 runs (260 atoms): 7 to 14 s each on one shared H100.", "r²SCAN single point with a search for lower states in our DFT code (260 atoms): 11 s on one H100.", "HSE06 relaxation in our DFT code (260 atoms): 17 s on one H100.", "r²SCAN displacements of hydrogen in our DFT code (260 atoms): 447 s on 16 vCPUs (AMD EPYC 9755)."]}